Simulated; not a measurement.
{"formula": "C12H12Cl2GaN", "space_group": "P2_1", "property": "orbital make-up of the electronic states", "method": {"name": "r²SCAN+rVV10, with Löwdin's projections of the states", "program": "our DFT code", "known_error": "In our tests on 61 crystals, our DFT code and VASP agreed within 0.05 eV on a centre and 1 point on a share nine times in ten, but another choice of orbitals often changes a share by 10 to 60% of itself, and typically moves a centre by 0.1 eV, or by 0.3 for an early metal's d and 0.7 for a metal's p."}, "notes": ["Our DFT code projects the states on free atoms' orbitals, made orthogonal by Löwdin's method, and our own script averages over energy, so counts and shares are approximate.", "A shell's centre is the mean energy of the middle 80% of its filled states, over all its element's atoms, and its marks are the means around their 10% and 90% points. Its count includes its share of the bonds, so a formally empty shell has one too.", "What a shell has below the lowest energy that is counted, as in the 2s bands of N, O and F, is left out, so its count can be short.", "Energies are from the valence-band top, and states are counted down to −12 eV, or −17 for Ga 4s. A shell may have gaps between its marks, so its centre is a mean and needn't be a level. Weight in a distant band can pull a mark far out, and the centre too.", "The shares of the highest filled and the lowest empty state are means over any states that are degenerate with them. Those within 0.3 eV can differ, since a flatter band nearby can outweigh that state.", "The rest of the states lies in shells that aren't named, such as most elements' outer s, or in no orbital, as between the atoms.", "The remaining notes are on the crystal's structure and ground state.", "In a crystal of molecules, the gap in r²SCAN+rVV10 was typically 35 to 45% narrower than by G₀W₀ in our tests."], "values": {"filled_shells": {"N 2p": {"electrons_per_atom": 3.2, "centre_eV": -5.38, "lower_mark_eV": -9.2, "upper_mark_eV": -1.6}, "H 1s": {"electrons_per_atom": 0.7, "centre_eV": -5.43, "lower_mark_eV": -9.7, "upper_mark_eV": -2.9}, "Ga 4s": {"electrons_per_atom": 0.9, "centre_eV": -7.13, "lower_mark_eV": -15.0, "upper_mark_eV": -3.5}, "Ga 4p": {"electrons_per_atom": 1.0, "centre_eV": -3.03, "lower_mark_eV": -6.4, "upper_mark_eV": -1.6}, "C 2p": {"electrons_per_atom": 2.9, "centre_eV": -4.59, "lower_mark_eV": -9.0, "upper_mark_eV": -1.0}, "Cl 3p": {"electrons_per_atom": 5.4, "centre_eV": -2.19, "lower_mark_eV": -4.2, "upper_mark_eV": -1.4}}, "shares_within_0.3_eV_of_the_valence_band_top_percent": {"C 2p": 96, "Cl 3p": 2, "N 2p": 1, "H 1s": 1, "the rest": 1}, "shares_within_0.3_eV_of_the_conduction_band_bottom_percent": {"C 2p": 92, "Ga 4p": 2, "Cl 3p": 1, "the rest": 5}, "shares_of_the_highest_filled_state_percent": {"C 2p": 96, "Cl 3p": 2, "H 1s": 1, "N 2p": 1, "the rest": 1}, "shares_of_the_lowest_empty_state_percent": {"C 2p": 91, "Ga 4p": 2, "Cl 3p": 1, "the rest": 5}}, "structure": {"cell": {"a": 6.279, "b": 10.687, "c": 9.519, "beta": 105.9}, "sites": [["N", "2a", 0.1139, -0.0012, 0.2641], ["H", "2a", 0.0882, 0.4963, 0.5919], ["H", "2a", 0.133, 0.8006, 0.2484], ["H", "2a", 0.1494, 0.4171, 0.2305], ["H", "2a", 0.1555, 0.3863, 0.9755], ["H", "2a", 0.1196, 0.0609, 0.7083], ["H", "2a", 0.1959, 0.5831, 0.7549], ["H", "2a", 0.2013, 0.416, 0.7587], ["H", "2a", 0.2414, 0.8633, 0.4271], ["H", "2a", 0.3933, 0.8802, 0.2962], ["H", "2a", 0.3302, 0.8395, 1.0102], ["H", "2a", 0.3671, 0.8279, 0.7601], ["H", "2a", 0.4327, 0.2098, 0.7917], ["Ga", "2a", 0.3132, 0.1449, 0.3715], ["C", "2a", 0.0361, 0.4702, 0.1453], ["C", "2a", 0.0409, 0.4533, -0.0005], ["C", "2a", 0.1079, 0.4985, 0.709], ["C", "2a", 0.1013, 0.0201, 0.1098], ["C", "2a", 0.1135, 0.05, 0.8205], ["C", "2a", 0.2278, 0.8774, 0.3118], ["C", "2a", 0.2501, 0.1087, 0.0786], ["C", "2a", 0.2605, 0.1206, 0.9311], ["C", "2a", 0.384, 0.1846, 0.191], ["C", "2a", 0.4185, 0.204, 0.9026], ["C", "2a", 0.4501, 0.7755, 0.9872], ["C", "2a", 0.4703, 0.7678, 0.8432], ["Cl", "2a", 0.0947, 0.2612, 0.4594], ["Cl", "2a", 0.4439, 0.5666, 0.4404]], "relaxed_in": "r²SCAN+rVV10", "starting_structure": "a measured one from the Crystallography Open Database"}, "ground_state": {"method": "r²SCAN+rVV10", "program": "our DFT code", "energy_above_hull_meV_per_atom": 158, "magnetic_order": "none"}, "notes_on_the_results": {"notes": ["The remaining notes are on the crystal's structure and ground state.", "Its volume ends 6% smaller than in the measured structure from which it began. The calculation leaves out thermal and zero-point expansion."]}, "run_times": {"this_property": ["Our DFT code, r²SCAN+rVV10 single point with density of states (56 atoms, 36 k-points, 324-point k-mesh for the density of states): 2.9 min on 16 vCPUs (AMD EPYC)."]}}